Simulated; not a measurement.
{"material": "amorphous AlNdO₃ on 4H-SiC", "family": "amorphous insulators on GaN and silicon carbide", "design": {"channel": "4H-SiC", "host": "Al", "guest": "Nd", "share": 0.5, "nitrogen": 0}, "what": "one periodic stack of amorphous AlNdO₃ and 4H-SiC(0001), with two interfaces", "formula": "Al20Nd20C120H24O72Si120", "method": "Quenched from the melt with the learned potential PET-MAD, and partly relaxed in r²SCAN (our DFT code) with the channel's inner planes held. The barriers use this stack's line-up, HSE06 edges for the channel, and dielectric-dependent PBE0 edges for the vibrating glass. The channel is two mirrored halves, whose backs are capped with hydrogen and face each other across a gap.", "check_against_measurements": {"summary": "Barriers for holes were compared with 18 photoemission values from three groups, mostly of simple oxides on GaN. A change of insulator within one group's values was 0.63 eV off, against 1.03 eV for predicting no change, but among the metal oxides alone it was hardly better than predicting no change. Barriers for electrons failed the same check (1.6 eV off, no better than no change), and oxynitrides, the interface's own dipole and the other properties are unchecked.", "properties": {"barrier for holes": {"bar": "missed, with an error in a change of 0.63 eV, where 0.5 was allowed and predicting no change gives 1.03", "least_change_taken_as_resolved": "0.65 eV"}}, "failed": {"barrier for electrons": "an error in a change of 1.63 eV, against a bar of 0.50 and 1.60 for predicting no change"}}, "known_limit": "Against 12 measured cases on GaN and SiC, ten of this method's conduction edges were within about 0.8 eV, as often high as low. MgO's was about 3 eV too low, and that of an oxide of Al and Ti 1.5 eV too high. So a change in the barrier for electrons between insulators was no better than predicting none. Where our DFT code holds a lanthanide's 4f shell in the core, it uses pslibrary's PAW files with an added f projector. That projector was set by agreement with VASP, so a repeat in VASP isn't wholly independent.", "caveats": ["The learned potential treated Nd as La. DFT has Nd with its 4f shell in the core, so the edges leave out any 4f levels.", "By our own rule, a cell is partly crystallised if its cations' strongest Bragg peak is over half a perfect crystal's. Glassy ones have 0.15 to 0.4 of it, and some lie between.", "The hybrid's gaps of these glasses can miss those of real films by about 2 eV either way. Silica's is 9.9 eV against a measured 8.9 (Afanas'ev and Stesmans, 2000), and MgO's barriers on GaN are 2.3 eV for holes and 0.1 for electrons, against a measured 1.2 and 2.8 (Supardan and colleagues, 2019)."], "against_photoemission": "This very pair wasn't compared. In the check's Al₂O₃ on 4H-SiC, the insulator's conduction edge over the channel's valence edge is 0.82 eV below one group's measured value, and the barrier for holes is 0.71 eV above one group's measured value. In the check's Al₂Hf₂O₇ on 4H-SiC, the insulator's conduction edge over the channel's valence edge is 0.24 eV below one group's measured value, and the barrier for holes is 1.01 eV above one group's measured value. This design may miss by another amount.", "quench_ps": 13.8, "partly_crystallised": false, "strongest_bragg_peak_of_the_cations": 0.178, "barriers_ev": {"electrons": 0.512, "holes": 2.436}, "r2scan_gap_at_one_k_point_ev": 2.86, "largest_force_left_ev_angstrom": 0.044, "structure_from_learned_potential": {"lattice_angstrom": [[9.228, 5.328, 0.0], [-9.228, 5.328, 0.0], [0.0, 0.0, 46.397]], "sites_fractional": [["Si", 0.9981, 0.5059, 0.5901], ["Si", 0.1701, 0.8357, 0.5895], ["Si", 0.0041, 0.0034, 0.5908], ["Si", 0.1677, 0.3459, 0.5923], ["Si", 0.3372, 0.6733, 0.5902], ["Si", 0.3377, 0.1673, 0.5925], ["Si", 0.4954, 0.4971, 0.5911], ["Si", 0.6709, 0.8385, 0.5915], ["Si", 0.5054, 0.0054, 0.5886], ["Si", 0.67, 0.3354, 0.591], ["Si", 0.8261, 0.6658, 0.5901], ["Si", 0.8363, 0.1662, 0.589], ["C", 0.1684, 0.669, 0.5765], ["C", 0.336, 0.0026, 0.5768], ["C", 0.1711, 0.1747, 0.5795], ["C", 0.3331, 0.5043, 0.5771], ["C", 0.504, 0.8374, 0.5774], ["C", 0.5018, 0.3332, 0.5778], ["C", 0.6618, 0.6679, 0.5773], ["C", 0.8372, 0.0009, 0.5765], ["C", 0.6713, 0.1702, 0.576], ["C", 0.8323, 0.5028, 0.5769], ["C", 0.0003, 0.8341, 0.5777], ["C", 0.0001, 0.3374, 0.5776], ["Si", 0.1669, 0.6669, 0.5361], ["Si", 0.3338, 0.0008, 0.5362], ["Si", 0.1678, 0.1688, 0.5373], ["Si", 0.333, 0.5004, 0.5365], ["Si", 0.5007, 0.8335, 0.5363], ["Si", 0.5002, 0.3331, 0.5369], ["Si", 0.6654, 0.6668, 0.5366], ["Si", 0.8339, 0.9997, 0.5361], ["Si", 0.6674, 0.1675, 0.5358], ["Si", 0.8329, 0.5003, 0.5363], ["Si", 0.9998, 0.8333, 0.5366], ["Si", 0.0004, 0.3341, 0.5365], ["C", 0.1667, 0.5, 0.5229], ["C", 0.3333, 0.8333, 0.5229], ["C", 0.1667, 1.0, 0.5229], ["C", 0.3333, 0.3333, 0.5229], ["C", 0.5, 0.6667, 0.5229], ["C", 0.5, 0.1667, 0.5229], ["C", 0.6667, 0.5, 0.5229], ["C", 0.8333, 0.8333, 0.5229], ["C", 0.6667, 1.0, 0.5229], ["C", 0.8333, 0.3333, 0.5229], ["C", 0.0, 0.6667, 0.5229], ["C", 0.0, 0.1667, 0.5229], ["Si", 0.1667, 0.5, 0.4821], ["Si", 0.3333, 0.8333, 0.4821], ["Si", 0.1667, 1.0, 0.4821], ["Si", 0.3333, 0.3333, 0.4821], ["Si", 0.5, 0.6667, 0.4821], ["Si", 0.5, 0.1667, 0.4821], ["Si", 0.6667, 0.5, 0.4821], ["Si", 0.8333, 0.8333, 0.4821], ["Si", 0.6667, 1.0, 0.4821], ["Si", 0.8333, 0.3333, 0.4821], ["Si", 0.0, 0.6667, 0.4821], ["Si", 0.0, 0.1667, 0.4821], ["C", 0.1667, 0.6667, 0.4685], ["C", 0.3333, 0.0, 0.4685], ["C", 0.1667, 0.1667, 0.4685], ["C", 0.3333, 0.5, 0.4685], ["C", 0.5, 0.8333, 0.4685], ["C", 0.5, 0.3333, 0.4685], ["C", 0.6667, 0.6667, 0.4685], ["C", 0.8333, 0.0, 0.4685], ["C", 0.6667, 0.1667, 0.4685], ["C", 0.8333, 0.5, 0.4685], ["C", 0.0, 0.8333, 0.4685], ["C", 0.0, 0.3333, 0.4685], ["Si", 0.1667, 0.6667, 0.4278], ["Si", 0.3333, 0.0, 0.4278], ["Si", 0.1667, 0.1667, 0.4278], ["Si", 0.3333, 0.5, 0.4278], ["Si", 0.5, 0.8333, 0.4278], ["Si", 0.5, 0.3333, 0.4278], ["Si", 0.6667, 0.6667, 0.4278], ["Si", 0.8333, 0.0, 0.4278], ["Si", 0.6667, 0.1667, 0.4278], ["Si", 0.8333, 0.5, 0.4278], ["Si", 0.0, 0.8333, 0.4278], ["Si", 0.0, 0.3333, 0.4278], ["C", 1.0, 0.5, 0.4144], ["C", 0.1667, 0.8333, 0.4144], ["C", 0.0, 0.0, 0.4144], ["C", 0.1667, 0.3333, 0.4144], ["C", 0.3333, 0.6667, 0.4144], ["C", 0.3333, 0.1667, 0.4144], ["C", 0.5, 0.5, 0.4144], ["C", 0.6667, 0.8333, 0.4144], ["C", 0.5, 1.0, 0.4144], ["C", 0.6667, 0.3333, 0.4144], ["C", 0.8333, 0.6667, 0.4144], ["C", 0.8333, 0.1667, 0.4144], ["Si", 1.0, 0.5, 0.3736], ["Si", 0.1667, 0.8333, 0.3736], ["Si", 0.0, 0.0, 0.3736], ["Si", 0.1667, 0.3333, 0.3736], ["Si", 0.3333, 0.6667, 0.3736], ["Si", 0.3333, 0.1667, 0.3736], ["Si", 0.5, 0.5, 0.3736], ["Si", 0.6667, 0.8333, 0.3736], ["Si", 0.5, 1.0, 0.3736], ["Si", 0.6667, 0.3333, 0.3736], ["Si", 0.8333, 0.6667, 0.3736], ["Si", 0.8333, 0.1667, 0.3736], ["C", 0.1667, 0.6667, 0.36], ["C", 0.3333, 0.0, 0.36], ["C", 0.1667, 0.1667, 0.36], ["C", 0.3333, 0.5, 0.36], ["C", 0.5, 0.8333, 0.36], ["C", 0.5, 0.3333, 0.36], ["C", 0.6667, 0.6667, 0.36], ["C", 0.8333, 0.0, 0.36], ["C", 0.6667, 0.1667, 0.36], ["C", 0.8333, 0.5, 0.36], ["C", 0.0, 0.8333, 0.36], ["C", 0.0, 0.3333, 0.36], ["H", 0.1667, 0.6667, 0.3369], ["H", 0.3333, 0.0, 0.3369], ["H", 0.1667, 0.1667, 0.3369], ["H", 0.3333, 0.5, 0.3369], ["H", 0.5, 0.8333, 0.3369], ["H", 0.5, 0.3333, 0.3369], ["H", 0.6667, 0.6667, 0.3369], ["H", 0.8333, 0.0, 0.3369], ["H", 0.6667, 0.1667, 0.3369], ["H", 0.8333, 0.5, 0.3369], ["H", 0.0, 0.8333, 0.3369], ["H", 0.0, 0.3333, 0.3369], ["Si", 0.9941, 0.4955, 0.0027], ["Si", 0.167, 0.8309, 0.0006], ["Si", 0.9995, 0.9989, 0.0009], ["Si", 0.1645, 0.3341, 0.0002], ["Si", 0.3362, 0.6662, 0.9993], ["Si", 0.3286, 0.1626, 0.9982], ["Si", 0.4989, 0.503, 0.9984], ["Si", 0.6662, 0.8325, 0.9999], ["Si", 0.5029, 0.0009, 0.9992], ["Si", 0.6605, 0.3335, 0.0017], ["Si", 0.8342, 0.6671, 0.9995], ["Si", 0.8297, 0.1639, 0.0017], ["C", 0.1663, 0.6634, 0.013], ["C", 0.3348, 0.9989, 0.0126], ["C", 0.1653, 0.1665, 0.0132], ["C", 0.3328, 0.4998, 0.0134], ["C", 0.5005, 0.8341, 0.0134], ["C", 0.4941, 0.333, 0.0125], ["C", 0.6671, 0.6668, 0.0129], ["C", 0.8321, 0.9987, 0.0135], ["C", 0.6647, 0.1673, 0.0142], ["C", 0.8293, 0.5, 0.0144], ["C", 0.0006, 0.8325, 0.014], ["C", 0.9969, 0.3301, 0.0146], ["Si", 0.1671, 0.6663, 0.0543], ["Si", 0.3339, 0.0001, 0.0539], ["Si", 0.1669, 0.1668, 0.0541], ["Si", 0.3336, 0.5, 0.0541], ["Si", 0.4999, 0.8334, 0.0541], ["Si", 0.4984, 0.3334, 0.0538], ["Si", 0.6666, 0.6666, 0.0539], ["Si", 0.833, 0.9996, 0.0545], ["Si", 0.6659, 0.1665, 0.0547], ["Si", 0.8324, 0.5003, 0.0548], ["Si", 0.0001, 0.8331, 0.0545], ["Si", 0.9996, 0.3325, 0.0549], ["C", 0.1667, 0.5, 0.0677], ["C", 0.3333, 0.8333, 0.0677], ["C", 0.1667, 1.0, 0.0677], ["C", 0.3333, 0.3333, 0.0677], ["C", 0.5, 0.6667, 0.0677], ["C", 0.5, 0.1667, 0.0677], ["C", 0.6667, 0.5, 0.0677], ["C", 0.8333, 0.8333, 0.0677], ["C", 0.6667, 1.0, 0.0677], ["C", 0.8333, 0.3333, 0.0677], ["C", 0.0, 0.6667, 0.0677], ["C", 0.0, 0.1667, 0.0677], ["Si", 0.1667, 0.5, 0.1085], ["Si", 0.3333, 0.8333, 0.1085], ["Si", 0.1667, 1.0, 0.1085], ["Si", 0.3333, 0.3333, 0.1085], ["Si", 0.5, 0.6667, 0.1085], ["Si", 0.5, 0.1667, 0.1085], ["Si", 0.6667, 0.5, 0.1085], ["Si", 0.8333, 0.8333, 0.1085], ["Si", 0.6667, 1.0, 0.1085], ["Si", 0.8333, 0.3333, 0.1085], ["Si", 0.0, 0.6667, 0.1085], ["Si", 0.0, 0.1667, 0.1085], ["C", 0.1667, 0.6667, 0.1221], ["C", 0.3333, 0.0, 0.1221], ["C", 0.1667, 0.1667, 0.1221], ["C", 0.3333, 0.5, 0.1221], ["C", 0.5, 0.8333, 0.1221], ["C", 0.5, 0.3333, 0.1221], ["C", 0.6667, 0.6667, 0.1221], ["C", 0.8333, 0.0, 0.1221], ["C", 0.6667, 0.1667, 0.1221], ["C", 0.8333, 0.5, 0.1221], ["C", 0.0, 0.8333, 0.1221], ["C", 0.0, 0.3333, 0.1221], ["Si", 0.1667, 0.6667, 0.1628], ["Si", 0.3333, 0.0, 0.1628], ["Si", 0.1667, 0.1667, 0.1628], ["Si", 0.3333, 0.5, 0.1628], ["Si", 0.5, 0.8333, 0.1628], ["Si", 0.5, 0.3333, 0.1628], ["Si", 0.6667, 0.6667, 0.1628], ["Si", 0.8333, 0.0, 0.1628], ["Si", 0.6667, 0.1667, 0.1628], ["Si", 0.8333, 0.5, 0.1628], ["Si", 0.0, 0.8333, 0.1628], ["Si", 0.0, 0.3333, 0.1628], ["C", 1.0, 0.5, 0.1763], ["C", 0.1667, 0.8333, 0.1763], ["C", 0.0, 0.0, 0.1763], ["C", 0.1667, 0.3333, 0.1763], ["C", 0.3333, 0.6667, 0.1763], ["C", 0.3333, 0.1667, 0.1763], ["C", 0.5, 0.5, 0.1763], ["C", 0.6667, 0.8333, 0.1763], ["C", 0.5, 1.0, 0.1763], ["C", 0.6667, 0.3333, 0.1763], ["C", 0.8333, 0.6667, 0.1763], ["C", 0.8333, 0.1667, 0.1763], ["Si", 1.0, 0.5, 0.2171], ["Si", 0.1667, 0.8333, 0.2171], ["Si", 0.0, 0.0, 0.2171], ["Si", 0.1667, 0.3333, 0.2171], ["Si", 0.3333, 0.6667, 0.2171], ["Si", 0.3333, 0.1667, 0.2171], ["Si", 0.5, 0.5, 0.2171], ["Si", 0.6667, 0.8333, 0.2171], ["Si", 0.5, 1.0, 0.2171], ["Si", 0.6667, 0.3333, 0.2171], ["Si", 0.8333, 0.6667, 0.2171], ["Si", 0.8333, 0.1667, 0.2171], ["C", 0.1667, 0.6667, 0.2307], ["C", 0.3333, 0.0, 0.2307], ["C", 0.1667, 0.1667, 0.2307], ["C", 0.3333, 0.5, 0.2307], ["C", 0.5, 0.8333, 0.2307], ["C", 0.5, 0.3333, 0.2307], ["C", 0.6667, 0.6667, 0.2307], ["C", 0.8333, 0.0, 0.2307], ["C", 0.6667, 0.1667, 0.2307], ["C", 0.8333, 0.5, 0.2307], ["C", 0.0, 0.8333, 0.2307], ["C", 0.0, 0.3333, 0.2307], ["H", 0.1667, 0.6667, 0.2537], ["H", 0.3333, 0.0, 0.2537], ["H", 0.1667, 0.1667, 0.2537], ["H", 0.3333, 0.5, 0.2537], ["H", 0.5, 0.8333, 0.2537], ["H", 0.5, 0.3333, 0.2537], ["H", 0.6667, 0.6667, 0.2537], ["H", 0.8333, 0.0, 0.2537], ["H", 0.6667, 0.1667, 0.2537], ["H", 0.8333, 0.5, 0.2537], ["H", 0.0, 0.8333, 0.2537], ["H", 0.0, 0.3333, 0.2537], ["O", 0.0727, 0.5431, 0.7915], ["O", 0.6367, 0.6624, 0.9124], ["Al", 0.5653, 0.3408, 0.8074], ["Nd", 0.5294, 0.4961, 0.732], ["Al", 0.3783, 0.483, 0.7984], ["O", 0.5242, 0.3256, 0.7708], ["O", 0.4383, 0.156, 0.8167], ["Nd", 0.3535, 0.2177, 0.8608], ["Nd", 0.3407, 0.9673, 0.9249], ["O", 0.7138, 0.918, 0.7667], ["O", 0.8044, 0.6563, 0.6249], ["O", 0.318, 0.1496, 0.9635], ["Al", 0.6552, 0.9775, 0.9428], ["Al", 0.8119, 0.321, 0.9534], ["O", 0.1859, 0.9909, 0.6831], ["Nd", 0.0008, 0.3169, 0.8251], ["O", 0.453, 0.4068, 0.8208], ["Nd", 0.3779, 0.6656, 0.8759], ["O", 0.9301, 0.3825, 0.6996], ["Al", 0.4988, 0.6671, 0.9396], ["O", 0.5081, 0.5241, 0.9633], ["O", 0.6804, 0.3664, 0.7257], ["O", 0.7773, 0.0682, 0.9125], ["O", 0.5985, 0.7308, 0.7141], ["O", 0.1112, 0.9083, 0.8101], ["Nd", 0.1417, 0.5236, 0.9309], ["O", 0.3314, 0.6793, 0.6261], ["O", 0.5145, 0.6353, 0.78], ["O", 0.3603, 0.8055, 0.7894], ["O", 0.2624, 0.3659, 0.7707], ["O", 0.8132, 0.2612, 0.8601], ["Al", 0.237, 0.6558, 0.8093], ["O", 0.8005, 0.5977, 0.6896], ["O", 0.9688, 0.4707, 0.9678], ["O", 0.416, 0.4198, 0.6883], ["O", 0.0786, 0.9057, 0.917], ["Al", 0.8649, 0.2425, 0.8958], ["O", 0.742, 0.4111, 0.8181], ["O", 0.0707, 0.1431, 0.8156], ["Al", 0.8502, 0.1967, 0.6926], ["O", 0.5253, 0.0209, 0.6243], ["O", 0.8846, 0.2331, 0.7834], ["O", 0.3517, 0.5295, 0.9162], ["O", 0.0016, 0.0051, 0.6264], ["O", 0.2723, 0.5192, 0.8226], ["O", 0.5961, 0.3552, 0.8727], ["Al", 0.227, 0.9763, 0.7192], ["O", 0.1665, 0.3796, 0.6284], ["Nd", 0.3531, 0.9167, 0.6593], ["Nd", 0.5963, 0.4332, 0.9215], ["O", 0.8309, 0.8579, 0.6716], ["O", 0.6618, 0.8379, 0.9642], ["Nd", 0.0878, 0.7893, 0.8695], ["O", 0.3491, 0.6677, 0.9643], ["O", 0.1724, 0.6461, 0.6726], ["O", 0.4743, 0.4799, 0.6257], ["O", 0.9778, 0.9464, 0.862], ["O", 0.8105, 0.1608, 0.9656], ["O", 0.9556, 0.1401, 0.6736], ["O", 0.1534, 0.3371, 0.9653], ["Al", 0.9854, 0.9567, 0.8247], ["O", 0.8225, 0.3516, 0.9174], ["O", 0.3562, 0.0073, 0.8719], ["Nd", 0.9801, 0.758, 0.6571], ["O", 0.6817, 0.3209, 0.6259], ["O", 0.2247, 0.7293, 0.9034], ["Nd", 0.2393, 0.2378, 0.6605], ["Al", 0.6842, 0.1717, 0.6398], ["Nd", 0.4629, 0.8109, 0.7454], ["Al", 0.7632, 0.4049, 0.8559], ["Nd", 0.2486, 0.1336, 0.7812], ["O", 0.053, 0.3085, 0.8976], ["O", 0.1568, 0.8245, 0.9651], ["Al", 0.1682, 0.6597, 0.7101], ["O", 0.2518, 0.7419, 0.8421], ["O", 0.9963, 0.9851, 0.9654], ["Al", 0.8435, 0.4831, 0.7091], ["O", 0.8261, 0.1481, 0.6249], ["O", 0.6649, 0.3339, 0.966], ["Nd", 0.8486, 0.8887, 0.7201], ["O", 0.6781, 0.1257, 0.6759], ["O", 0.8518, 0.6786, 0.9641], ["O", 0.5782, 0.8479, 0.8545], ["O", 0.8243, 0.8143, 0.8104], ["Nd", 0.0637, 0.3934, 0.749], ["O", 0.0068, 0.5204, 0.6254], ["O", 0.3376, 0.1525, 0.6276], ["Nd", 0.1484, 0.1821, 0.9304], ["Al", 0.7631, 0.0991, 0.7609], ["Nd", 0.4706, 0.9687, 0.8318], ["Al", 0.7013, 0.7622, 0.7827], ["Nd", 0.6067, 0.6318, 0.6612], ["O", 0.6872, 0.8562, 0.6269], ["Al", 0.1649, 0.5436, 0.6413], ["O", 0.5245, 0.8347, 0.9193], ["O", 0.2887, 0.8496, 0.7145], ["O", 0.9053, 0.5678, 0.8677], ["Nd", 0.9767, 0.7091, 0.7785], ["O", 0.2597, 0.5892, 0.7293], ["O", 0.774, 0.6936, 0.7564], ["Al", 0.5536, 0.2191, 0.7451], ["O", 0.1796, 0.8389, 0.6249], ["O", 0.596, 0.0883, 0.7559], ["O", 0.3613, 0.2299, 0.9092], ["O", 0.3723, 0.1335, 0.7331], ["Al", 0.0056, 0.8342, 0.9506], ["O", 0.8589, 0.132, 0.728], ["O", 0.0884, 0.931, 0.7451], ["Al", 0.8555, 0.0008, 0.6462], ["O", 0.5219, 0.0068, 0.9632], ["O", 0.0053, 0.6072, 0.7301], ["Nd", 0.7545, 0.867, 0.8853]]}, "structure_after_r2scan": {"lattice_angstrom": [[9.228, 5.328, 0.0], [-9.228, 5.328, 0.0], [0.0, 0.0, 46.397]], "sites_fractional": [["Si", 0.9977, 0.5029, 0.5902], ["Si", 0.1696, 0.834, 0.5898], ["Si", 0.0031, 0.0008, 0.5907], ["Si", 0.1676, 0.3424, 0.592], ["Si", 0.3358, 0.6711, 0.5904], ["Si", 0.3361, 0.1672, 0.5922], ["Si", 0.4967, 0.498, 0.5913], ["Si", 0.67, 0.8357, 0.5919], ["Si", 0.5032, 0.0032, 0.5893], ["Si", 0.6691, 0.3329, 0.5915], ["Si", 0.8259, 0.6634, 0.5905], ["Si", 0.8352, 0.1639, 0.589], ["C", 0.1677, 0.6675, 0.5765], ["C", 0.3351, 0.0015, 0.577], ["C", 0.1691, 0.1721, 0.579], ["C", 0.3331, 0.503, 0.5772], ["C", 0.503, 0.8357, 0.5778], ["C", 0.5019, 0.3332, 0.578], ["C", 0.663, 0.667, 0.5773], ["C", 0.8363, 0.9991, 0.5766], ["C", 0.6696, 0.1676, 0.5764], ["C", 0.8317, 0.5005, 0.5772], ["C", 0.9999, 0.8322, 0.5779], ["C", 0.9995, 0.3349, 0.5776], ["Si", 0.1668, 0.6667, 0.5362], ["Si", 0.3338, 0.0005, 0.5364], ["Si", 0.1673, 0.1683, 0.5372], ["Si", 0.333, 0.5003, 0.5366], ["Si", 0.5006, 0.8332, 0.5366], ["Si", 0.5005, 0.3332, 0.537], ["Si", 0.6656, 0.6667, 0.5367], ["Si", 0.8337, 0.9992, 0.5363], ["Si", 0.667, 0.167, 0.5361], ["Si", 0.8326, 0.4998, 0.5365], ["Si", 0.9997, 0.8328, 0.5367], ["Si", 0.0002, 0.3335, 0.5365], ["C", 0.1667, 0.5, 0.5229], ["C", 0.3333, 0.8333, 0.5229], ["C", 0.1667, 1.0, 0.5229], ["C", 0.3333, 0.3333, 0.5229], ["C", 0.5, 0.6667, 0.5229], ["C", 0.5, 0.1667, 0.5229], ["C", 0.6667, 0.5, 0.5229], ["C", 0.8333, 0.8333, 0.5229], ["C", 0.6667, 1.0, 0.5229], ["C", 0.8333, 0.3333, 0.5229], ["C", 0.0, 0.6667, 0.5229], ["C", 0.0, 0.1667, 0.5229], ["Si", 0.1667, 0.5, 0.4821], ["Si", 0.3333, 0.8333, 0.4821], ["Si", 0.1667, 1.0, 0.4821], ["Si", 0.3333, 0.3333, 0.4821], ["Si", 0.5, 0.6667, 0.4821], ["Si", 0.5, 0.1667, 0.4821], ["Si", 0.6667, 0.5, 0.4821], ["Si", 0.8333, 0.8333, 0.4821], ["Si", 0.6667, 1.0, 0.4821], ["Si", 0.8333, 0.3333, 0.4821], ["Si", 0.0, 0.6667, 0.4821], ["Si", 0.0, 0.1667, 0.4821], ["C", 0.1667, 0.6667, 0.4685], ["C", 0.3333, 0.0, 0.4685], ["C", 0.1667, 0.1667, 0.4685], ["C", 0.3333, 0.5, 0.4685], ["C", 0.5, 0.8333, 0.4685], ["C", 0.5, 0.3333, 0.4685], ["C", 0.6667, 0.6667, 0.4685], ["C", 0.8333, 0.0, 0.4685], ["C", 0.6667, 0.1667, 0.4685], ["C", 0.8333, 0.5, 0.4685], ["C", 0.0, 0.8333, 0.4685], ["C", 0.0, 0.3333, 0.4685], ["Si", 0.1667, 0.6667, 0.4278], ["Si", 0.3333, 0.0, 0.4278], ["Si", 0.1667, 0.1667, 0.4278], ["Si", 0.3333, 0.5, 0.4278], ["Si", 0.5, 0.8333, 0.4278], ["Si", 0.5, 0.3333, 0.4278], ["Si", 0.6667, 0.6667, 0.4278], ["Si", 0.8333, 0.0, 0.4278], ["Si", 0.6667, 0.1667, 0.4278], ["Si", 0.8333, 0.5, 0.4278], ["Si", 0.0, 0.8333, 0.4278], ["Si", 0.0, 0.3333, 0.4278], ["C", 1.0, 0.5, 0.4144], ["C", 0.1667, 0.8333, 0.4144], ["C", 0.0, 0.0, 0.4144], ["C", 0.1667, 0.3333, 0.4144], ["C", 0.3333, 0.6667, 0.4144], ["C", 0.3333, 0.1667, 0.4144], ["C", 0.5, 0.5, 0.4144], ["C", 0.6667, 0.8333, 0.4144], ["C", 0.5, 1.0, 0.4144], ["C", 0.6667, 0.3333, 0.4144], ["C", 0.8333, 0.6667, 0.4144], ["C", 0.8333, 0.1667, 0.4144], ["Si", 1.0, 0.5, 0.3736], ["Si", 0.1667, 0.8333, 0.3736], ["Si", 0.0, 0.0, 0.3736], ["Si", 0.1667, 0.3333, 0.3736], ["Si", 0.3333, 0.6667, 0.3736], ["Si", 0.3333, 0.1667, 0.3736], ["Si", 0.5, 0.5, 0.3736], ["Si", 0.6667, 0.8333, 0.3736], ["Si", 0.5, 1.0, 0.3736], ["Si", 0.6667, 0.3333, 0.3736], ["Si", 0.8333, 0.6667, 0.3736], ["Si", 0.8333, 0.1667, 0.3736], ["C", 0.1667, 0.6667, 0.36], ["C", 0.3333, 0.0, 0.36], ["C", 0.1667, 0.1667, 0.36], ["C", 0.3333, 0.5, 0.36], ["C", 0.5, 0.8333, 0.36], ["C", 0.5, 0.3333, 0.36], ["C", 0.6667, 0.6667, 0.36], ["C", 0.8333, 0.0, 0.36], ["C", 0.6667, 0.1667, 0.36], ["C", 0.8333, 0.5, 0.36], ["C", 0.0, 0.8333, 0.36], ["C", 0.0, 0.3333, 0.36], ["H", 0.1667, 0.6667, 0.3369], ["H", 0.3333, 0.0, 0.3369], ["H", 0.1667, 0.1667, 0.3369], ["H", 0.3333, 0.5, 0.3369], ["H", 0.5, 0.8333, 0.3369], ["H", 0.5, 0.3333, 0.3369], ["H", 0.6667, 0.6667, 0.3369], ["H", 0.8333, 0.0, 0.3369], ["H", 0.6667, 0.1667, 0.3369], ["H", 0.8333, 0.5, 0.3369], ["H", 0.0, 0.8333, 0.3369], ["H", 0.0, 0.3333, 0.3369], ["Si", 0.9951, 0.4953, 0.0022], ["Si", 0.1673, 0.8308, 0.0005], ["Si", 0.9997, 0.9989, 0.0007], ["Si", 0.1649, 0.3327, 0.9999], ["Si", 0.3359, 0.6646, 0.9991], ["Si", 0.3292, 0.1615, 0.9982], ["Si", 0.4992, 0.5015, 0.9983], ["Si", 0.6656, 0.8312, 0.9998], ["Si", 0.5023, 0.9997, 0.9989], ["Si", 0.6615, 0.3334, 0.0011], ["Si", 0.8347, 0.6669, 0.9992], ["Si", 0.8297, 0.1632, 0.0014], ["C", 0.1665, 0.6633, 0.0128], ["C", 0.3349, 0.9981, 0.0126], ["C", 0.1657, 0.1658, 0.0132], ["C", 0.3331, 0.4986, 0.0133], ["C", 0.5002, 0.833, 0.0131], ["C", 0.4951, 0.3321, 0.0123], ["C", 0.6673, 0.6661, 0.0127], ["C", 0.8319, 0.9979, 0.0132], ["C", 0.6645, 0.1667, 0.0138], ["C", 0.8301, 0.4996, 0.0141], ["C", 0.0007, 0.8325, 0.0139], ["C", 0.9974, 0.3296, 0.0143], ["Si", 0.1671, 0.6661, 0.0541], ["Si", 0.334, 0.9998, 0.0538], ["Si", 0.1669, 0.1667, 0.0539], ["Si", 0.3336, 0.4997, 0.0539], ["Si", 0.4998, 0.8332, 0.0539], ["Si", 0.4985, 0.3332, 0.0537], ["Si", 0.6667, 0.6664, 0.0538], ["Si", 0.833, 0.9995, 0.0543], ["Si", 0.6658, 0.1664, 0.0544], ["Si", 0.8324, 0.5003, 0.0545], ["Si", 0.0, 0.8331, 0.0543], ["Si", 0.9995, 0.3323, 0.0546], ["C", 0.1667, 0.5, 0.0677], ["C", 0.3333, 0.8333, 0.0677], ["C", 0.1667, 1.0, 0.0677], ["C", 0.3333, 0.3333, 0.0677], ["C", 0.5, 0.6667, 0.0677], ["C", 0.5, 0.1667, 0.0677], ["C", 0.6667, 0.5, 0.0677], ["C", 0.8333, 0.8333, 0.0677], ["C", 0.6667, 1.0, 0.0677], ["C", 0.8333, 0.3333, 0.0677], ["C", 0.0, 0.6667, 0.0677], ["C", 0.0, 0.1667, 0.0677], ["Si", 0.1667, 0.5, 0.1085], ["Si", 0.3333, 0.8333, 0.1085], ["Si", 0.1667, 1.0, 0.1085], ["Si", 0.3333, 0.3333, 0.1085], ["Si", 0.5, 0.6667, 0.1085], ["Si", 0.5, 0.1667, 0.1085], ["Si", 0.6667, 0.5, 0.1085], ["Si", 0.8333, 0.8333, 0.1085], ["Si", 0.6667, 1.0, 0.1085], ["Si", 0.8333, 0.3333, 0.1085], ["Si", 0.0, 0.6667, 0.1085], ["Si", 0.0, 0.1667, 0.1085], ["C", 0.1667, 0.6667, 0.1221], ["C", 0.3333, 0.0, 0.1221], ["C", 0.1667, 0.1667, 0.1221], ["C", 0.3333, 0.5, 0.1221], ["C", 0.5, 0.8333, 0.1221], ["C", 0.5, 0.3333, 0.1221], ["C", 0.6667, 0.6667, 0.1221], ["C", 0.8333, 0.0, 0.1221], ["C", 0.6667, 0.1667, 0.1221], ["C", 0.8333, 0.5, 0.1221], ["C", 0.0, 0.8333, 0.1221], ["C", 0.0, 0.3333, 0.1221], ["Si", 0.1667, 0.6667, 0.1628], ["Si", 0.3333, 0.0, 0.1628], ["Si", 0.1667, 0.1667, 0.1628], ["Si", 0.3333, 0.5, 0.1628], ["Si", 0.5, 0.8333, 0.1628], ["Si", 0.5, 0.3333, 0.1628], ["Si", 0.6667, 0.6667, 0.1628], ["Si", 0.8333, 0.0, 0.1628], ["Si", 0.6667, 0.1667, 0.1628], ["Si", 0.8333, 0.5, 0.1628], ["Si", 0.0, 0.8333, 0.1628], ["Si", 0.0, 0.3333, 0.1628], ["C", 1.0, 0.5, 0.1763], ["C", 0.1667, 0.8333, 0.1763], ["C", 0.0, 0.0, 0.1763], ["C", 0.1667, 0.3333, 0.1763], ["C", 0.3333, 0.6667, 0.1763], ["C", 0.3333, 0.1667, 0.1763], ["C", 0.5, 0.5, 0.1763], ["C", 0.6667, 0.8333, 0.1763], ["C", 0.5, 1.0, 0.1763], ["C", 0.6667, 0.3333, 0.1763], ["C", 0.8333, 0.6667, 0.1763], ["C", 0.8333, 0.1667, 0.1763], ["Si", 1.0, 0.5, 0.2171], ["Si", 0.1667, 0.8333, 0.2171], ["Si", 0.0, 0.0, 0.2171], ["Si", 0.1667, 0.3333, 0.2171], ["Si", 0.3333, 0.6667, 0.2171], ["Si", 0.3333, 0.1667, 0.2171], ["Si", 0.5, 0.5, 0.2171], ["Si", 0.6667, 0.8333, 0.2171], ["Si", 0.5, 1.0, 0.2171], ["Si", 0.6667, 0.3333, 0.2171], ["Si", 0.8333, 0.6667, 0.2171], ["Si", 0.8333, 0.1667, 0.2171], ["C", 0.1667, 0.6667, 0.2307], ["C", 0.3333, 0.0, 0.2307], ["C", 0.1667, 0.1667, 0.2307], ["C", 0.3333, 0.5, 0.2307], ["C", 0.5, 0.8333, 0.2307], ["C", 0.5, 0.3333, 0.2307], ["C", 0.6667, 0.6667, 0.2307], ["C", 0.8333, 0.0, 0.2307], ["C", 0.6667, 0.1667, 0.2307], ["C", 0.8333, 0.5, 0.2307], ["C", 0.0, 0.8333, 0.2307], ["C", 0.0, 0.3333, 0.2307], ["H", 0.1667, 0.6667, 0.2537], ["H", 0.3333, 0.0, 0.2537], ["H", 0.1667, 0.1667, 0.2537], ["H", 0.3333, 0.5, 0.2537], ["H", 0.5, 0.8333, 0.2537], ["H", 0.5, 0.3333, 0.2537], ["H", 0.6667, 0.6667, 0.2537], ["H", 0.8333, 0.0, 0.2537], ["H", 0.6667, 0.1667, 0.2537], ["H", 0.8333, 0.5, 0.2537], ["H", 0.0, 0.8333, 0.2537], ["H", 0.0, 0.3333, 0.2537], ["O", 0.0652, 0.5299, 0.7907], ["O", 0.6419, 0.6594, 0.9129], ["Al", 0.5669, 0.3242, 0.8062], ["Nd", 0.5151, 0.4752, 0.7325], ["Al", 0.3711, 0.4618, 0.7977], ["O", 0.527, 0.3095, 0.7698], ["O", 0.443, 0.1393, 0.8156], ["Nd", 0.381, 0.2117, 0.8615], ["Nd", 0.335, 0.9645, 0.9263], ["O", 0.7089, 0.8965, 0.7653], ["O", 0.8063, 0.6537, 0.6254], ["O", 0.3189, 0.1466, 0.9634], ["Al", 0.6554, 0.9752, 0.9426], ["Al", 0.8149, 0.3212, 0.9529], ["O", 0.1922, 0.9768, 0.6822], ["Nd", 0.9994, 0.3012, 0.8226], ["O", 0.443, 0.3791, 0.8194], ["Nd", 0.3776, 0.6836, 0.8793], ["O", 0.9263, 0.3661, 0.7035], ["Al", 0.5016, 0.6632, 0.9396], ["O", 0.5089, 0.5196, 0.9631], ["O", 0.6705, 0.3597, 0.7227], ["O", 0.7794, 0.0601, 0.912], ["O", 0.5919, 0.7102, 0.7139], ["O", 0.1184, 0.8977, 0.8101], ["Nd", 0.1451, 0.5117, 0.9318], ["O", 0.3269, 0.6764, 0.6264], ["O", 0.5096, 0.6149, 0.7793], ["O", 0.3581, 0.7854, 0.7895], ["O", 0.2609, 0.3464, 0.7688], ["O", 0.8354, 0.2624, 0.86], ["Al", 0.2292, 0.6368, 0.8093], ["O", 0.8212, 0.6046, 0.6892], ["O", 0.9722, 0.4707, 0.9671], ["O", 0.4199, 0.4094, 0.6876], ["O", 0.0841, 0.9112, 0.917], ["Al", 0.8738, 0.237, 0.8963], ["O", 0.7399, 0.3957, 0.8188], ["O", 0.068, 0.1268, 0.8148], ["Al", 0.8568, 0.1846, 0.6929], ["O", 0.5191, 0.0161, 0.6252], ["O", 0.8797, 0.2169, 0.7814], ["O", 0.3565, 0.53, 0.9154], ["O", 0.9991, 0.9975, 0.6264], ["O", 0.2597, 0.495, 0.8209], ["O", 0.6118, 0.3527, 0.8746], ["Al", 0.228, 0.9626, 0.7189], ["O", 0.1687, 0.3724, 0.6283], ["Nd", 0.348, 0.8874, 0.6589], ["Nd", 0.5949, 0.4289, 0.9226], ["O", 0.8313, 0.8587, 0.6723], ["O", 0.6597, 0.8349, 0.964], ["Nd", 0.0906, 0.786, 0.8703], ["O", 0.3474, 0.6622, 0.9639], ["O", 0.1713, 0.6328, 0.6733], ["O", 0.4803, 0.4889, 0.6258], ["O", 0.9616, 0.9162, 0.8608], ["O", 0.8088, 0.1589, 0.9652], ["O", 0.9695, 0.1454, 0.6718], ["O", 0.1552, 0.3331, 0.9649], ["Al", 0.9856, 0.94, 0.8237], ["O", 0.8266, 0.3458, 0.9168], ["O", 0.3592, 0.9917, 0.8725], ["Nd", 0.9852, 0.7736, 0.6563], ["O", 0.6803, 0.3156, 0.6264], ["O", 0.2163, 0.7243, 0.9058], ["Nd", 0.2373, 0.2319, 0.6602], ["Al", 0.6813, 0.1652, 0.6404], ["Nd", 0.4619, 0.793, 0.7456], ["Al", 0.7756, 0.4006, 0.8561], ["Nd", 0.2531, 0.1218, 0.7814], ["O", 0.0589, 0.2988, 0.9017], ["O", 0.1586, 0.8277, 0.9649], ["Al", 0.17, 0.6484, 0.7109], ["O", 0.2434, 0.724, 0.8422], ["O", 0.999, 0.9871, 0.9651], ["Al", 0.8444, 0.4774, 0.7094], ["O", 0.8228, 0.1424, 0.6249], ["O", 0.6679, 0.3361, 0.9651], ["Nd", 0.8398, 0.8617, 0.7209], ["O", 0.6856, 0.1148, 0.6758], ["O", 0.8538, 0.6794, 0.9638], ["O", 0.5791, 0.8455, 0.8542], ["O", 0.8336, 0.7963, 0.8065], ["Nd", 0.0599, 0.3845, 0.7491], ["O", 0.0069, 0.5129, 0.6253], ["O", 0.3327, 0.1571, 0.627], ["Nd", 0.1549, 0.1777, 0.931], ["Al", 0.7632, 0.0798, 0.7587], ["Nd", 0.4538, 0.9424, 0.8302], ["Al", 0.6978, 0.7395, 0.7813], ["Nd", 0.6181, 0.6194, 0.662], ["O", 0.6867, 0.8499, 0.6274], ["Al", 0.1624, 0.5333, 0.6413], ["O", 0.5249, 0.8319, 0.9189], ["O", 0.2951, 0.8383, 0.7146], ["O", 0.9178, 0.5651, 0.8663], ["Nd", 0.979, 0.7032, 0.7775], ["O", 0.2609, 0.577, 0.73], ["O", 0.767, 0.6669, 0.7551], ["Al", 0.5536, 0.2059, 0.7427], ["O", 0.1789, 0.8359, 0.6253], ["O", 0.5978, 0.0716, 0.7512], ["O", 0.3672, 0.2257, 0.9096], ["O", 0.3669, 0.1199, 0.734], ["Al", 0.0068, 0.8353, 0.9504], ["O", 0.8656, 0.1073, 0.7269], ["O", 0.0859, 0.914, 0.7446], ["Al", 0.8548, 0.9985, 0.6462], ["O", 0.5187, 0.0034, 0.9626], ["O", 0.0074, 0.5958, 0.7312], ["Nd", 0.7505, 0.8608, 0.8853]]}, "definitions": "The barrier for holes is the channel's valence edge less the insulator's, and that for electrons is the insulator's conduction edge less the channel's. By our own rule, the glass's valence edge passes over one filled level for every 20 anions, which in oxides usually puts it 0.2 to 0.7 eV under the highest, and with nitrogen can put it further. Its conduction edge passes over up to as many empty levels that are spread over fewer than ten atoms.", "run_times": ["r²SCAN and HSE06 on the channel's crystal in our DFT code (8 atoms): 8 s on 16 vCPUs (Intel Xeon).", "melt, quench and vibrations of the glass with PET-MAD, 6 runs (105 atoms): 1,451 to 5,442 s each on 4 vCPUs (AMD EPYC, Intel Xeon).", "r²SCAN relaxation of the glass in our DFT code, 6 runs (105 atoms): 212 to 627 s each on 16 vCPUs (AMD EPYC, Intel Xeon).", "levels of the glass in our DFT code, once with HSE06 and twice with dielectric-dependent PBE0, 6 runs (105 atoms): 181 to 451 s each on 16 vCPUs (AMD EPYC).", "melt and quench of the insulator on the channel with PET-MAD, 10 runs (280 atoms): 834 to 1,718 s each on 16 vCPUs (AMD EPYC).", "r²SCAN relaxation of the stack in our DFT code, 10 runs (376 atoms): 220 to 692 s each on 16 vCPUs (AMD EPYC, Intel Xeon)."]}